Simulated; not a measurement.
{"formula": "CaGa2VO6", "space_group": "C2/c", "property": "band gap and magnetic moments under pressure", "method": {"name": "r²SCAN+U (U = 1 eV on V), from cells of slightly less and more volume with the shape and atoms relaxed, at 0 K", "program": "dft", "known_error": "In our tests of r²SCAN on nine mostly stiff crystals without moments, the gap's dE/d ln V was on average 1.0 eV from the measured one and its dE/dP 7 meV per GPa, though a soft crystal's error per GPa can be many times that, and those tests say nothing of a magnet's slopes."}, "notes": ["The remaining notes are on the crystal's structure and ground state.", "r²SCAN+U can choose the wrong magnetic order, or give one to a crystal that really has none.", "A U can give moments to a compound with one d electron that really has none, as it does the metal SrVO₃, and VO₂, whose ions really pair."], "caution": "Some of these results are doubtful; see the notes after them.", "values": {"gap_slope_with_pressure_meV_per_GPa": 5.9, "gap_slope_with_log_volume_eV": -0.58, "least_direct_gap_slope_with_log_volume_eV": -0.58, "log_moment_slope_with_log_volume": 0.06, "hydrostatic_bulk_modulus_GPa": 98.7}, "structure": {"cell": {"a": 8.958, "b": 10.802, "c": 5.975, "beta": 115.71}, "sites": [["Ca", "4e", 0, 0.1016, 0.25], ["Ga", "8f", 0.1342, 0.4226, 0.1726], ["V", "4e", 0, 0.8031, 0.25], ["O", "8f", 0.1016, 0.2571, 0.0553], ["O", "8f", 0.1206, 0.4402, 0.4748], ["O", "8f", 0.1272, 0.0826, 0.6885]], "relaxed_in": "r²SCAN+U (U = 1 eV on V)", "starting_structure": "a calculated one from the Alexandria database"}, "ground_state": {"method": "r²SCAN+U", "program": "dft", "energy_above_hull_meV_per_atom": 89, "band_gap_eV": 1.65, "magnetic_order": "antiferromagnetic", "kind_of_order_is_decided_in_this_method": false}, "notes_on_the_results": {"notes": ["With 2% less and more volume (steps of 0.02 in ln V), and the shape and atoms relaxed, in the same magnetic order, the pressure changes by +2.03 and −1.91 GPa, which is a bulk modulus of 98.7 GPa. Each 1% of volume changes a by 0.28%, b by 0.42% and c by 0.25%, and the angles too.", "The r²SCAN+U gap changes by +12 meV when squeezed and by −11 meV when stretched, so dE/d ln V is −0.58 eV and dE/dP is 5.9 meV per GPa.", "The gap stays direct, so the least direct gap has nearly the same slope.", "The integral of the spin density's size, which is 0.12 μB per atom, changes by −0.11% when squeezed and by +0.13% when stretched, so d ln m/d ln V is 0.06.", "Its elastic constants didn't settle whether the structure is mechanically stable, and these results are for it with its symmetry kept.", "A slope of under 1 eV in the volume is within the method's error, so even its sign is unsure.", "The remaining notes are on the crystal's structure and ground state.", "The magnetic order is undecided, since the lowest states are too close to rank with confidence.", "The gap depends on the order: in r²SCAN+U and on the same k-points, another state, with a net moment of 1.0 μB per formula unit, has a gap that is 0.16 eV narrower."]}, "run_times": {"this_property": ["r²SCAN+U relaxation in a fixed cell, 7 runs (40 atoms, 80 k-points, spin-polarised): from 42 s to 3.2 min (both of those: 3 steps) on 16 vCPUs, summing to 11 min.", "r²SCAN+U single point with band energies, 3 runs (40 atoms, 80 k-points, bands at 28 k-points, spin-polarised): 55 to 91 s each on 16 vCPUs (Intel Xeon), summing to 3.7 min.", "Together these used 3.9 vCPU-hours."]}}